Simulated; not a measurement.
{"formula": "DyAl3", "space_group": "R-3m", "property": "surface energy and work function", "of": {"face": "(1 0 -1 1)", "terminations": ["DyAl, with Dy at 1.13 Å beneath it as cut", "Dy, with Al at 0.23 Å beneath it as cut"]}, "method": {"name": "r²SCAN on a slab", "program": "our DFT code", "known_error": "In our r²SCAN tests, work functions were 0.2 eV too low on average and up to 0.7 (37 faces of 16 crystals), and five elements' mean surface energies within 21% of measurement; compounds' are untested."}, "notes": ["The surface stress is rough: in our test on one face of a metal, it went from 0.8 to 1.9 N/m with the mesh and the thickness.", "The cut breaks 27.0 Dy–Al (3.01 to 3.09 Å) and 9.0 Al–Al (2.86 to 3.08 Å) bonds per nm², for the two new faces together.", "The slab's two sides differ, so its energy and stress are their means, and any pair of numbers is in the order of the terminations.", "The slab is bare and stoichiometric. A learned potential (PET-OMat) chose its cut and starting positions, from which r²SCAN relaxed it, with its middle held. A reconstruction may have been missed, and no other thickness was tried.", "The remaining notes are on the crystal's structure and ground state.", "Dy is calculated as trivalent, with its 4f electrons held in the core, so their moment and levels are left out. Its PAW file is pslibrary's, regenerated with an added f projector that was set by agreement with VASP."], "structure": {"cell": {"a": 6.154, "c": 21.04}, "sites": [["Dy", "3a", 0, 0, 0], ["Dy", "6c", 0, 0, 0.218], ["Al", "9e", 0.5, 0, 0], ["Al", "18h", 0.1468, 0.8532, 0.5564]], "relaxed_in": "r²SCAN", "starting_structure": "a calculated one from the Materials Project", "slab": {"atoms": 24, "thickness_A": 10.3, "surface_cell": {"a": 6.15, "b": 7.86, "gamma": 113.0}}}, "values": {"mean_surface_energy_J_per_m2": 1.33, "work_function_eV": [3.28, 3.68], "mean_tensile_surface_stress_averaged_over_directions_N_per_m": 1.0, "outer_atoms_move_out_from_slab_middle_A": [{"Al": -0.28, "Dy": -0.07}, {"Dy": 0.0}]}, "ground_state": {"method": "r²SCAN", "program": "our DFT code", "energy_above_hull_meV_per_atom": 0, "magnetic_order_without_4f_moments": "none"}, "notes_on_the_results": {"notes": ["Another cut of this face gives 1.31 J/m²."]}, "run_times": {"this_property": ["The learned potential PET-OMat, first guess at the structure, which DFT may not use (12 atoms): 8 s on 4 vCPUs (Intel Xeon).", "The learned potential PET-OMat, screening and relaxations of candidate slabs, 3 runs (at most 112 atoms): from 37 s (1 face) to 3.6 min (12 faces) on 16 vCPUs (AMD EPYC), summing to 5.3 min.", "Our DFT code, r²SCAN relaxation in a fixed cell, 4 runs (cell with vacuum): from 12 s (24 atoms, 36 k-points, 5 steps) to 1.8 min (48 atoms, 18 k-points, 6 steps) on 16 vCPUs (Intel Xeon), summing to 3.7 min.", "Our DFT code, r²SCAN single point, 8 runs: from 9 s (24 atoms, 81 k-points, cell with vacuum) to 78 s (36 atoms, 63 k-points, cell with vacuum) on 16 vCPUs, summing to 5.6 min.", "Together these used 3.9 vCPU-hours.", "These runs were for 4 cuts of its faces together."]}}